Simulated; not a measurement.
{"formula": "Mn3FeIr12", "space_group": "P4/mmm", "property": "magnetic ground state among collinear orders", "method": {"name": "r²SCAN", "program": "dft", "known_error": "On metals of V to Ni other than oxides and halides in our tests, it told rightly whether a magnet has a net moment or is an antiferromagnet in 82 of 96, made strong magnets' net moments 14% too large on average, and gave moments to 13 of 22 that have no magnetic order. Its competing phases and elements may have used any of our builds. Put on one zero, their energies agreed within 0.13 meV per atom in nine of ten, but about one magnetic run in fifty ended in another state."}, "notes": ["The moments are spins alone, and a site's is that within a sphere whose radius is about 0.4 of its atom's shortest bond.", "A label such as Mn1 counts that element's sites, in the structure's order.", "The values with spin–orbit coupling rest on a further run, with no atom moved and the spins started along c. All the others leave it out.", "Moments that are too large can reverse the polarisation's sign, as they do in iron.", "r²SCAN puts the magnetic metals Cr, Fe and Co too low in energy beside many of their compounds, so one that has been made can seem unstable, most of all where that element is among its competing phases.", "In our tests r²SCAN made most magnetic metals' net moments too large, a few by over half. A weak moment can be several times too large, and even a large one may not be real."], "caution": "Some of these results are doubtful; see the notes after them.", "structure": {"cell": {"a": 3.813, "c": 15.296}, "sites": [["Mn", "1a", 0, 0, 0], ["Mn", "2g", 0, 0, 0.2511], ["Fe", "1b", 0, 0, 0.5], ["Ir", "1c", 0.5, 0.5, 0], ["Ir", "1d", 0.5, 0.5, 0.5], ["Ir", "2h", 0.5, 0.5, 0.2504], ["Ir", "4i", 0, 0.5, 0.1254], ["Ir", "4i", 0, 0.5, 0.376]], "relaxed_in": "r²SCAN", "starting_structure": "a calculated one from the Alexandria database"}, "values": {"magnetic_order": "ferrimagnetic", "kind_of_order_is_decided_in_this_method": true, "net_moment_μB_per_formula_unit": 0.86, "magnetisation_T": 0.045, "site_moments_μB": {"Mn1": 3.43, "Mn2": -3.43, "Fe": 3.2, "Ir2": 0.23, "Ir3": 0.07, "Ir5": 0.22}, "spin_polarisation_at_fermi_level_percent": -9, "with_spin_orbit": {"sizes_of_spin_moments_μB": {"Mn": 3.42, "Fe": 3.17, "Ir": {"from": 0.02, "to": 0.2}}, "net_spin_moment_μB_per_formula_unit": 0.67}, "without_it_on_the_same_k_points": {"sizes_of_spin_moments_μB": {"Mn": 3.44, "Fe": 3.2, "Ir": {"from": 0.01, "to": 0.23}}, "net_spin_moment_μB_per_formula_unit": 0.84}, "list_of_orders": [{"order": "the ground state's order (spins opposed in all of the Mn1–Mn2 pairs at 3.80 Å, none of the Mn1–Mn1 pairs at 3.81 Å and all of the Fe–Mn2 pairs at 3.83 Å)", "energy_meV_per_magnetic_atom": -81}, {"order": "spins opposed in none of the Mn1–Mn2 pairs at 3.80 Å, half of the Mn1–Mn1 pairs at 3.81 Å and none of the Fe–Mn2 pairs at 3.83 Å", "energy_meV_per_magnetic_atom": -73}, {"order": "Fe opposed to Mn (spins opposed in none of the Mn1–Mn2 pairs at 3.80 Å, none of the Mn1–Mn1 pairs at 3.81 Å and all of the Fe–Mn2 pairs at 3.83 Å)", "energy_meV_per_magnetic_atom": -51}, {"order": "parallel spins", "energy_meV_per_magnetic_atom": 0}]}, "ground_state": {"method": "r²SCAN", "program": "dft", "energy_above_hull_meV_per_atom": 25}, "notes_on_the_results": {"notes": ["By their coarse meshes of k-points, the list's energies can be several meV off.", "The polarisation is averaged over about 0.1 eV, and is negative since it favours the minority spin.", "Spins are opposed in all of the Fe–Mn2 pairs at 3.81 Å and in none of the Fe–Fe pairs at 3.81 Å.", "This is the lowest state found from 13 collinear starts. The list's distances and energies, per Mn or Fe atom, are from rougher runs with fewer k-points, on the structure relaxed from parallel spins. With the two compared states relaxed and with the full k-points, this state lies 83 meV per Mn or Fe atom below parallel spins. The list leaves out further states, from −43 up."]}}